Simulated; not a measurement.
{"formula": "CrAu4", "space_group": "I4/m", "property": "surface energy and work function", "of": {"face": "(1 2 1)", "termination": "CrAu4, with CrAu4 at 2.36 Å beneath it as cut"}, "method": {"name": "r²SCAN on a slab", "program": "dft", "known_error": "In our r²SCAN tests on four faces of Fe and Ni, work functions were 0.25 to 1.0 eV too low, and Fe's mean surface energy matched measurement; other magnets' are untested."}, "notes": ["The slab was started in the crystal's magnetic order, and no other was tried at the face.", "The surface stress is rough: in our test on one face of a metal, it went from 0.8 to 1.9 N/m with the mesh and the thickness.", "The moments are sizes, for each element's outermost atoms, however deep those lie. Each is within a sphere whose radius is about 0.4 of its atom's shortest bond, so a change in that bond at the face changes the value by that alone.", "The cut breaks 24.9 Au–Au (2.86 to 2.93 Å) and 16.6 Cr–Au (2.87 to 2.89 Å) bonds per nm², for the two new faces together.", "The slab is bare and stoichiometric. A learned potential (PET-OMat) chose its cut and starting positions, from which r²SCAN relaxed it. A reconstruction may have been missed, and no other thickness was tried.", "The values leave out spin–orbit coupling.", "The remaining notes are on the crystal's structure and ground state.", "r²SCAN can give a metal moments that are too large, or that the real one lacks, and can choose the wrong order."], "values": {"surface_energy_J_per_m2": 1.02, "work_function_eV": 4.96, "tensile_surface_stress_averaged_over_directions_N_per_m": 2.6, "outer_atoms_move_out_from_slab_middle_A": {"Au": 0.04, "Cr": -0.06}, "moment_within_spheres_of_topmost_atoms_μB": {"Cr": 3.88}, "their_moment_within_spheres_in_the_crystal_μB": {"Cr": 3.78}}, "structure": {"cell": {"a": 6.432, "c": 4.124}, "sites": [["Cr", "2a", 0, 0, 0], ["Au", "8h", 0.203, 0.397, 0]], "relaxed_in": "r²SCAN", "starting_structure": "a calculated one from the Materials Project", "slab": {"atoms": 50, "thickness_A": 11.8, "surface_cell": {"a": 7.64, "b": 9.99, "gamma": 71.4}}}, "ground_state": {"method": "r²SCAN", "program": "dft", "energy_above_hull_meV_per_atom": 0, "magnetic_order": "antiferromagnetic"}, "run_times": {"this_property": ["The learned potential PET-OMat, first guess at the structure, which DFT may not use (10 atoms): 8 s on 4 vCPUs (Intel Xeon).", "The learned potential PET-OMat, screening and relaxations of candidate slabs, 3 runs (at most 96 atoms): from 40 s (1 face) to 1.9 min (15 faces) on 16 vCPUs, summing to 3.3 min.", "r²SCAN relaxation in a fixed cell, 4 runs (spin-polarised, cell with vacuum): from 2.8 min (30 atoms, 36 k-points, 4 steps) to 43 min (40 atoms, 30 k-points, 5 steps) on 16 vCPUs, summing to 67 min.", "r²SCAN single point, 3 runs (spin-polarised, cell with vacuum): from 9.2 min to 17 min (both of those: 40 atoms, 72 k-points) on 32 vCPUs, summing to 38 min.", "r²SCAN single point, 4 runs (spin-polarised): from 39 s (10 atoms, 1,260 k-points) to 3.1 min (10 atoms, 1,344 k-points) on 16 vCPUs, summing to 7.1 min.", "Together these used 41 vCPU-hours.", "These runs were for 4 cuts of its faces together."]}}